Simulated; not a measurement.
{"formula": "HgBeS2", "space_group": "Pna2_1", "property": "point defect", "of": {"defect": "La on Hg's site"}, "method": {"name": "r²SCAN supercell at one k-point, searched from several starting structures in PBEsol, corrected for its size, and set against HSE06's band edges", "program": "VASP 6.6.1, with our DFT code for the band edges and the permittivity, and pydefect 0.10.1 for the correction"}, "notes": ["Charges from +1 to −1 were calculated, in a supercell of 64 atoms whose images lie 11.8 Å apart. There, at one mean-value k-point, away from Γ, VASP relaxed twelve defect structures with PBEsol, and then, with r²SCAN, the best at each charge that the defect held. A relaxation stops, often at its first step in the second functional, once it is predicted to gain under 4 meV more in the first or 8 meV in the second, and that gain is counted. One that runs out of steps may have up to 50 meV left. The size correction (after Kumagai and Oba) uses a static permittivity of 12.7 to 13.5 by axis.", "Where La has a partly filled d or f shell, its levels are less sure, since r²SCAN misplaces such a shell.", "This La has its usual valence at a charge of +1, so at −1 the last electrons may be trapped on the host's atoms beside it. Only the nearest neighbours are listed, so longer bonds may be left out. HSE06 often makes so wide a gap too narrow, by a few tenths of an eV or, in the widest, by over 2 eV, so levels may lie further from one edge or both than is given, and one just inside the true gap may be missed. The edges' error also passes into the formation energies of charged states, and of those with a shallow or localised carrier.", "The remaining notes are on the crystal's structure and ground state.", "The gap in r²SCAN is typically 20 to 30% too narrow, by our tests."], "caution": "Some of these results are doubtful; see the notes after them.", "values": {"host_band_gap_eV": 2.58, "stable_charges": [1, -1], "further_charges_may_be_stable": true, "transition_levels": [{"charges": "+1/-1", "above_valence_band_eV": 2.31, "below_conduction_band_eV": 0.26}], "formation_energy_with_fermi_level_at_valence_band_top_eV": {"+1": 0.01, "-1": 4.64}, "formation_energy_with_fermi_level_in_mid_gap_eV": 1.3, "growth_for_these_energies": {"favours_the_defect": "most", "chemical_potentials_from_elements_at_0_K_eV": {"La": -5.57, "Hg": 0.0}, "in_equilibrium_with": ["the phases into which the crystal would decompose, in its place", "elemental Hg", "solid HgS from the Materials Project", "solid La₂S₃ from the Materials Project"]}}, "structure": {"cell": {"a": 6.446, "b": 7.65, "c": 6.249}, "sites": [["Hg", "4a", 0.0867, 0.1249, 0], ["Be", "4a", 0.0701, 0.6254, 0.0065], ["S", "4a", 0.0507, 0.5936, 0.6683], ["S", "4a", 0.1122, 0.1553, 0.5956]], "relaxed_in": "r²SCAN", "starting_structure": "a calculated one from the Alexandria database"}, "ground_state": {"method": "r²SCAN", "program": "our DFT code", "energy_above_hull_meV_per_atom": 44, "magnetic_order": "none"}, "notes_on_the_results": {"notes": ["Aligned by the mean electrostatic potential, HSE06's valence-band top lies 0.40 eV below r²SCAN's, and its conduction-band bottom 0.19 eV above r²SCAN's, whose gap is 1.99 eV with the supercell's settings. These values leave out spin–orbit coupling, which hardly changes the ground state's gap. Unless it is said below, a deep level stays put while those edges move, so its depth changes by that edge's shift.", "The level (+1/−1) takes more than one electron at once, but there the charge 0 lies 0.05 eV higher with its electron self-trapped (and its self-interaction taken out), so near that a negative U isn't shown.", "At a charge of +1, it has 5 S at 2.74 to 3.26 Å, where Hg had 4 S at 2.54 to 2.57 Å, and lies 0.3 Å off the site. At a charge of −1, it has 5 S at 2.70 to 3.06 Å, 1 Hg at 2.95 Å and 2 Be at 3.20 to 3.28 Å, where Hg had 4 S at 2.54 to 2.57 Å (of which 1 S is now 3.89 Å away), and lies 1.6 Å off the site, and one Hg atom has moved 0.7 Å away from the defect's site.", "These energies put the crystal 44 meV per atom above its competing phases of other formulas, so it is taken as level with them, which narrows the chemical potentials' range or fixes them.", "The following capture's numbers are only for information, and aren't settled, since one of its two states is never stable. At a charge of 0 the defect can capture a hole from the valence-band top, which frees 2.36 eV. The atoms then move, by 19.0 amu^½ Å in mass-weighted distance, and give 0.97 eV to phonons, so the emission peaks at 1.39 eV. Of that relaxation, 0.11 eV is the correction for the cell's size, mostly for the ions' polarisation beyond it. The motion and its forces are only those within the cell. By the forces that set off that motion, the phonons' mean energy is 25 meV, and so the Huang–Rhys factor is 39. That makes the band 0.37 eV wide at half its height in the cold, and 0.55 eV at 300 K. The two states' parabolas cross 0.50 eV up, which is the classical barrier to capture without light. Any error in HSE06's gap passes into these energies. This capture is at the level (+1/0), 2.36 eV above the valence-band top and 0.22 eV below the conduction-band bottom. That isn't among the levels above, since the state at a charge of 0 misses being stable by 0.05 eV where it comes nearest. In that state the electron traps itself. 34% of its orbital is on one Hg, with 44% in all on four S and 10% on one La nearby. The Hg's 4 bonds to S, of 2.52 to 2.61 Å, change by between −0.04 and +0.34 Å. The Hg moves 0.41 Å relative to those neighbours. Farther out, one La at 3.87 Å moves most, by 1.35 Å.", "With the Fermi level at the valence-band top, the formation energy is 2.37 eV at a charge of 0. By these runs that charge is never stable."], "on_the_method": {"known_error": "Twenty donors' levels were 0.15 eV from measured ones on average, but the seven deeper than 0.1 eV were 0.4 off and the worst 1.4; formation energies were 0.5 eV off for Schottky and Frenkel pairs, nearly all in halides, and a like calculation of neutral oxygen vacancies was 0.8 eV off."}}, "run_times": {"this_property": ["Our DFT code, r²SCAN single point (16 atoms, 36 k-points): 13 s on 4 vCPUs (AMD EPYC).", "Our DFT code, HSE06 single point (16 atoms, 36 k-points): 59 s on 16 vCPUs (AMD EPYC).", "Our DFT code, r²SCAN single point with band energies (16 atoms, 64 k-points, bands at 4 k-points): 16 s on 4 vCPUs (AMD EPYC).", "Our DFT code, r²SCAN DFPT Γ-point phonons, permittivity and Born charges with their ground state (16 atoms, 54 k-points, further k-points of its own for the field's response): 54 s on 16 vCPUs (AMD EPYC).", "pydefect, finite-size charge corrections, 19 runs: 2 to 3 s each on 4 vCPUs (AMD EPYC), summing to 41 s.", "Its runs, timed or not, include those on the perfect crystal, and any on an element, but not those behind its hull of competing phases."]}}